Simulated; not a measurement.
{"formula": "Rb4AgBr3", "space_group": "Cmmm", "property": "effective masses", "method": {"name": "r²SCAN+rVV10 without spin–orbit coupling or phonons, as the bare bands' conductivity masses, averaged over each edge's carriers at 300 K", "program": "The DFT code and BoltzTraP2 26.3.1", "known_error": "In our tests against HSE06 with spin–orbit coupling, r²SCAN's mean masses were 8% off for the electrons of 12 semiconductors and 13% off for the holes of nine, which were mostly too light."}, "notes": ["A carrier's mass is the harmonic mean over directions.", "The distance to the next band is the least at one k-point, among the states within 0.1 eV of the edge.", "Values are capped at 50 mₑ. A heavier mass is only rough, and the interpolation's noise can make it far too light.", "Coordinates of k are in the reciprocal axes of the conventional cell.", "The remaining notes are on the crystal's structure and ground state.", "r²SCAN+rVV10 puts Cu's and Ag's filled d levels too high, so such a compound's gap is typically 1 to 2 eV too narrow, and can close."], "values": {"electron_mass_mₑ": 0.7, "electron_masses_by_direction_mₑ": {"along c": 0.39, "along a": 1.1, "along b": 1.2}, "electron_density_of_states_mass_mₑ": 1.4, "effective_density_of_conduction_states_at_300_K_per_cm3": 4.3e+19, "conduction_bottom_at": "zone-boundary point k = (0, 0, 0.5)", "distance_to_the_next_conduction_band_eV": 0.51, "hole_mass_mₑ": 2.2, "hole_masses_by_direction_mₑ": {"along c": 0.76, "along b": 23, "along a": "over 50"}, "hole_density_of_states_mass_mₑ": 5.3, "effective_density_of_valence_states_at_300_K_per_cm3": 3e+20, "valence_top_at": "zone-boundary point k = (0, 0, 0.5)", "distance_to_the_next_valence_band_eV": 2.42}, "structure": {"cell": {"a": 9.828, "b": 13.825, "c": 4.863}, "sites": [["Rb", "4g", 0.2424, 0, 0], ["Rb", "4j", 0, 0.2469, 0.5], ["Ag", "2c", 0.5, 0, 0.5], ["Br", "2d", 0, 0, 0.5], ["Br", "4e", 0.25, 0.25, 0]], "relaxed_in": "r²SCAN+rVV10", "starting_structure": "a calculated one from the Alexandria database"}, "ground_state": {"method": "r²SCAN+rVV10", "program": "dft", "energy_above_hull_meV_per_atom": 83, "magnetic_order": "none"}, "notes_on_the_results": {"notes": ["Holes, whose edge lies at the zone-boundary point k = (0, 0, 0.5): 0.76 mₑ along c, 22.8 along b and 59 along a, with a harmonic mean of 2.18. Their density-of-states mass, with all bands and valleys, is 5.26 mₑ. At the edge's own wavevector, the next band lies 2.56 eV lower. Among the states within 0.1 eV of the edge, that vertical distance falls to about 2.42 eV."]}, "run_times": {"this_property": ["r²SCAN+rVV10 single point with band energies, 2 runs (8 atoms, 32 k-points): 9 s (bands at 1 k-point) and 20 s (bands at 33 k-points) on 4 vCPUs (Intel Xeon).", "r²SCAN+rVV10 single point with band energies, 5 runs (8 atoms, 32 k-points): from 8 s (bands at 260 k-points) to 24 s (bands at 320 k-points) on 16 vCPUs (Intel Xeon), summing to 75 s.", "BoltzTraP2, band interpolation and Boltzmann transport (8 atoms, 3 bands, 703 irreducible k-points): 9 s on 4 vCPUs (Intel Xeon).", "Together these used 23 vCPU-minutes."]}}